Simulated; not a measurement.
{"step": "SiH2Cl2* → SiHCl2* + H*", "covered_by": "N(CH3)2*, 5 in the cell, or 3.7 a nm²", "face": "C54-TiSi₂(111)", "about": "Part of a network of reactions for the thermal atomic layer deposition of TiSi2 on itself. The slab was cut from the crystal at rev-vdW-DF2's lattice (a = 4.805, b = 8.267, c = 8.541 Å), and is 6.9 Å thick, with its lowest 42% of atoms held and Si outermost. In rev-vdW-DF2 it had the lowest surface energy of 26 endings of 9 low-index faces that aren't polar, each in its smallest cell, at chemical potentials midway between those of the film's equilibria with its two neighbouring solids. In rev-vdW-DF2's tests of this slab with Cl, CO and an adatom, a finer k-mesh than the energies' moved an energy of adsorption by up to 0.01 eV (1.1%), a wider cell (where the site was the same) by 0.006 eV (0.5%), and more held layers by 0.04 eV (3.5%), where the percentages are of those energies' mean size. The film is taken to be this form of the crystal, though it may grow in another, or be amorphous.", "method": "Plane-wave PAW DFT in our DFT code. rev-vdW-DF2 made the structures and vibrations, from starts that learned potentials proposed, and r²SCAN+rVV10, optB88-vdW and RPBE are single points on those structures. optB88-vdW is close kin to rev-vdW-DF2, so their agreement shows little. RPBE has no dispersion, so it binds large fragments too weakly, to the slab and to each other. A star marks what is adsorbed. Energies are electronic, with no zero-point energy unless they say so. PET-MAD ran with D3 dispersion. The slab is Ti24Si48, with its lowest 30 atoms held, in a cell of 1.36 nm² by 25 Å, with a dipole correction. Its k-mesh is 2×2 shifted for structures and 3×3 for energies, which are extrapolated from a Gaussian smearing of 0.2 eV. Each energy had a search for lower electronic states. rev-vdW-DF2's also tested for a magnet, and the other methods have spin only where it found one. In a bond or a structure the slab's atoms are marked (s) and the layer's (l), and z is from the slab's highest atom under the layer alone. Atoms count as bonded within 1.22 times the sum of their covalent radii plus 0.1 Å, and hollows of different stacking aren't told apart. Wavenumbers are with the slab held still, so by the reduced mass the stretch of a bond to one of its atoms is too low, by up to about half where that atom is much the lighter. The layer is held still too, so the stretch of a heavy atom's bond to one of its light atoms can be several times too low. The layer's copies are spectators, and whatever the equation names is added to them. Every structure has that same count, which stay whole on the slab but are arranged anew, and its energy is taken against the layer alone, as its own search arranged it, which needn't be the lowest way. What is added can squeeze the spectators into the rest of a small cell, which can cost more than on a wide face at this coverage. Only a metal atom that is added, bare or in a complex, may bond to spectators, and not if one of its ligands is their like. Any other bond to one counts as another species, and so as another step. Whether such a layer would form, or last at a process's temperature, isn't tested here. Each reactant and product is at its lowest found, in a cell of its own with the whole layer. But SiH2Cl2* was sought by landing the free molecule, so a lower form may lie behind a barrier. A path may pass through such a form, and the values still count from the given one.", "the_layer_alone_in_rev-vdW-DF2": {"copies_by_their_bonds": {"N to 1 Si and 1 Ti": 3, "N to 1 Si": 2}}, "search": "The learned potential PET-MAD began 18 scans and 40 guesses with the bonds half made, tried tops in 80 further arrangements of the spectators, and refined the lowest. DFT tried 3 of its lowest paths, and a lower one may exist. Moves between sites, of the spectators too, are taken to be faster than the step.", "known_errors": ["Against 15 barriers of small molecules on Ru, Rh, Ir and NiAl, derived from measurements (three are those of functionals that match molecular beams, one of them RPBE), the mean absolute error was 0.41 eV (46% of the mean size) in rev-vdW-DF2, 0.50 (55%) in r²SCAN+rVV10, 0.35 (39%) in optB88-vdW and 0.16 (18%) in RPBE. On average rev-vdW-DF2 put the 7 from the gas 0.56 eV (77%) too low, the 5 splittings on the surface 0.29 eV (31%) too low and the 3 recombinations 0.28 eV (22%) too high. In rev-vdW-DF2, 29 differences between them of over 0.2 eV (0.87 on average) were 58% off, and 86% had the right sign. So rev-vdW-DF2 missed our pass mark (0.2 eV and 25%, with differences under 50% off and 85% right in sign). RPBE met it. Trends between faces are barely tested. No measured case had a halogen, a precursor or a large ligand, or was on Mo or a silicide.", "That check is of clean faces. Among spectators only two values were checked, water's binding among O on Ru and CO's barrier to burning among O on Rh (with 0.44 of a layer, against the measured 0.5), and the mean absolute error was 0.18 eV (20% of the mean size) in rev-vdW-DF2, 0.33 (37%) in r²SCAN+rVV10, 0.18 (21%) in optB88-vdW and 0.27 (30%) in RPBE. These are too few for a pass.", "A lower arrangement may exist. A fragment that is no step's reactant has seldom had such a start.", "Of 161 random states and tops on covered faces, a search twice as long from another seed found one lower by over 0.1 eV for 29 (18%), by 1.12 eV at most, and only a higher one for 25. It found one for 1 of the 2 that had none.", "In 14 random cases with no spin in the narrower cells, VASP's r²SCAN+rVV10 gave the saddles' heights over their two ends within 0.008 eV of this program's on average (1.0% of their mean size), and 0.04 eV at worst."], "outcome": "The top is a saddle that was converged on DFT's forces, with a negative curvature along its mode. DFT relaxations from its two sides gave the structures before and after it. Those could stop at 0.05 eV/Å, so either may be a shelf and no true minimum.", "top_above_the_reactants_eV": {"covered": {"rev-vdW-DF2": 0.37, "r²SCAN+rVV10": 0.44, "optB88-vdW": 0.49, "RPBE": 1.44, "range": "1.07 eV, 156% of their mean size (0.12 eV without RPBE)"}}, "top_above_the_free_molecule_eV": {"covered": {"rev-vdW-DF2": 0.02, "r²SCAN+rVV10": 0.08, "optB88-vdW": 0.02, "RPBE": 1.62, "range": "1.60 eV, 368% of their mean size (0.06 eV without RPBE)", "signs": "too near zero to tell"}}, "top_above_the_products_eV": {"covered": {"rev-vdW-DF2": 0.84, "r²SCAN+rVV10": 0.92, "optB88-vdW": 0.92, "RPBE": 1.05, "range": "0.21 eV, 23% of their mean size (0.08 eV without RPBE)"}}, "reaction_energy_eV": {"covered": {"rev-vdW-DF2": -0.47, "r²SCAN+rVV10": -0.48, "optB88-vdW": -0.43, "RPBE": 0.4, "range": "0.88 eV, 198% of their mean size (0.05 eV without RPBE)", "signs": "differ, but only by RPBE's"}, "clean": {"rev-vdW-DF2": -0.51, "r²SCAN+rVV10": -0.47, "optB88-vdW": -0.53, "RPBE": -0.44}}, "rates": {"about": "By transition-state theory, at kT/h over the highest in free energy of the top and the two sides, with no tunnelling, diffusion or count of equivalent paths. Where two fragments meet, a constant is per site, and is to be multiplied by both coverages. The adsorbate's atoms vibrate harmonically on a rigid slab, with imaginary modes and those under 50 cm⁻¹ raised to that, which understates the entropy of what is loosely bound. They leave out the layer's own vibrations and the entropy of its arrangements.", "°C": [200, 300, 400], "forward": {"rev-vdW-DF2_zero_point_change_to_the_top_eV": -0.09, "rev-vdW-DF2_prefactor_over_the_top_at_300_°C_per_s": "2.5e+11", "log10_rate_constant_per_s": {"rev-vdW-DF2": [8.4, 8.9, 9.3], "r²SCAN+rVV10": [7.7, 8.4, 8.9], "optB88-vdW": [7.1, 7.9, 8.5], "RPBE": [-3.0, -0.5, 1.3], "range": [11.4, 9.4, 8.0], "range_without_RPBE": [1.3, 1.0, 0.8]}}, "backward": {"rev-vdW-DF2_zero_point_change_to_the_top_eV": -0.07, "rev-vdW-DF2_prefactor_over_the_top_at_300_°C_per_s": "6.2e+12", "log10_rate_constant_per_s": {"rev-vdW-DF2": [4.5, 6.0, 7.1], "r²SCAN+rVV10": [3.7, 5.3, 6.5], "optB88-vdW": [3.7, 5.4, 6.5], "RPBE": [2.3, 4.2, 5.5], "range": [2.2, 1.8, 1.6], "range_without_RPBE": [0.8, 0.7, 0.6]}}, "from_the_gas": {"about": "Of an ideal gas that is trapped at every collision, and then either leaves or takes this step, on 15 sites a nm². It assumes a free way to where the path begins, which may be a ready hole in the layer, so the real chance may be orders of magnitude lower.", "collisions_per_site_and_s_at_10_Pa": [8000.0, 7300.0, 6700.0], "log10_chance_per_collision_if_the_way_in_is_free": {"rev-vdW-DF2": [-4.2, -4.1, -3.9], "r²SCAN+rVV10": [-4.8, -4.6, -4.4], "optB88-vdW": [-4.1, -4.0, -3.9], "RPBE": [-21.2, -18.1, -15.9], "range": [17.1, 14.1, 12.0], "range_without_RPBE": [0.7, 0.6, 0.5]}}}, "in_rev-vdW-DF2": {"apart": {"SiH2Cl2*": "it lies clear of the slab", "SiHCl2*": "Si to 1 Si and 1 Ti", "H*": "H to 1 Si and 1 Ti"}, "along_the_path": {"before": {"eV_against_the_top_on_the_structures_mesh": 0.0, "parting_Si2–H4_Å": 1.75, "bonded": "Si to 1 Si and 1 Ti; H to 1 Ti"}, "top": {"eV_against_the_top_on_the_structures_mesh": 0.0, "parting_Si2–H4_Å": 1.88, "bonded": "Si to 1 Si and 1 Ti; H to 1 Ti"}, "after": {"eV_against_the_top_on_the_structures_mesh": -0.12, "parting_Si2–H4_Å": 2.54, "bonded": "Si to 1 Si and 1 Ti; H to 1 Si and 1 Ti"}}, "at_the_top": {"bonds_to_the_slab_Å": {"Si2–Si(s)": [2.58], "Si2–Ti(s)": [2.6], "H4–Ti(s)": [1.82]}, "own_bonds_Å": {"Cl1–Si2": 2.19, "Si2–H3": 1.5, "Si2–H4": 1.88, "Si2–Cl5": 2.15}, "bader_charge_e": -0.71, "bader_charges_e": {"Cl1": -0.72, "Si2": 1.8, "H3": -0.63, "H4": -0.41, "Cl5": -0.75}, "work_function_eV": {"the_layer_alone": 3.29, "with_it": 3.92}, "wavenumbers_cm-1": "172i 66 74 100 119 141 208 262 371 419 658 715 787 1450 2084", "to_the_nearest_spectators_Å": ["H4–H(l) 2.12", "Cl5–H(l) 2.58", "H3–N(l) 2.77"], "structure_Å": "Cl1 0.00 0.00 2.54; Si2 0.21 1.76 1.25; H3 -1.17 2.32 1.46; H4 1.85 1.22 0.52; Cl5 1.23 2.95 2.73; Ti(s) 1.25 1.65 -1.14; Si(s) -0.43 -0.12 -0.40; H(l) 3.39 0.95 1.96; H(l) 2.44 5.23 2.67; N(l) -3.40 3.92 1.76"}}, "notes": ["On the clean face's lowest proposed path DFT found no saddle, as it only falls towards the products, so there is no top to compare.", "SiH2Cl2* is bound differently on the clean face (Si to 2 Si and 1 Ti; H to 1 Si and 1 Ti), so the two faces' values are of unlike states.", "In RPBE the reactant lies above the free molecule at this structure, so barriers and rates from that state mean little there."], "doubts": ["The barrier to getting through the layer from the gas has no estimate here, and may be what limits this step.", "Some of these results are doubtful; see the notes after them."], "notes_on_the_results": {"doubts": ["In rev-vdW-DF2 1 of 5 starts of SiH2Cl2* didn't stay as they were. The lowest of those became SiHCl2* + H*, 0.39 eV above the given state, which may be short-lived.", "On PET-MAD 9 of 56 starts of SiH2Cl2* broke up, so it may split where it reaches the slab, as most of those starts put it in a ready hole in the layer. Its state is only the lowest that stayed whole.", "In rev-vdW-DF2 2 of 5 starts of SiH2Cl2* on the clean face didn't stay as they were. The lowest of those became SiHCl2* + H*, 0.19 eV below the given state, which may be short-lived."]}, "run_times": ["a search for a fragment's layers with the learned potential PET-MAD (180 atoms): 5,243 s on 16 vCPUs (AMD EPYC).", "anneals by molecular dynamics, and relaxations with a learned potential, and not DFT (117 atoms): 127 s on one shared H100.", "relaxations with a learned potential, and not DFT (117 atoms): 2 s on one shared H100.", "rev-vdW-DF2 relaxation of a slab in our DFT code, 5 runs (117 atoms): 136 to 260 s each on 16 vCPUs (AMD EPYC, Intel Xeon).", "rev-vdW-DF2 single point on a slab in our DFT code, with a search for lower electronic states, 3 runs (117 to 122 atoms): 78 to 606 s each on 16 vCPUs (AMD EPYC, Intel Xeon).", "a search for a fragment's poses with the learned potential PET-MAD (77 atoms): 497 s on 16 vCPUs (AMD EPYC).", "a search for a step's saddles with the learned potential PET-MAD, 2 runs (77 to 122 atoms): 532 to 2,185 s each on 16 vCPUs (AMD EPYC).", "a search for a fragment's poses among spectators with the learned potential PET-MAD (122 atoms): 2,195 s on 16 vCPUs (Intel Xeon).", "rev-vdW-DF2 search for a saddle and its ends in our DFT code, with the learned potential PET-MAD choosing the steps (122 atoms): 568 s on 16 vCPUs (AMD EPYC).", "r²SCAN+rVV10 single point on a slab in our DFT code, with a search for lower electronic states, 2 runs (117 to 122 atoms): 179 to 325 s each on 16 vCPUs (AMD EPYC, Intel Xeon).", "optB88-vdW single point on a slab in our DFT code, with a search for lower electronic states, 2 runs (117 to 122 atoms): 63 to 113 s each on 16 vCPUs (AMD EPYC, Intel Xeon).", "RPBE single point on a slab in our DFT code, with a search for lower electronic states, 2 runs (117 to 122 atoms): 45 to 89 s each on 16 vCPUs (AMD EPYC, Intel Xeon).", "rev-vdW-DF2 force constants of an adsorbate by finite differences in our DFT code (122 atoms): 863 s on 16 vCPUs (Intel Xeon)."]}